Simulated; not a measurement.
{"material": "amorphous SiO₂/largely crystalline HfO₂ with an oxide layer of Na", "family": "dipole layers between amorphous silica and largely crystalline hafnia", "design": {"dopant": "Na", "codopant": null, "share": 50}, "added_cations_1e14_per_cm2": {"Na": 7.26}, "method": "Learned potentials made this structure. NEP89 quenched the two films, and PET-MAD relaxed them, and then, with every mass set to 25 u, melted the middle of the stack at 5000 K, held it at 3200 K for 4.5 ps, cooled it to 1400 K in 9 ps and then to 100 K, and relaxed it. r²SCAN at 500 eV (PAW, Γ point, dipole correction) then relaxed it for up to 12 steps, towards 0.12 eV/Å. Atoms tagged 0 stayed where the potentials put them, and those tagged 2 moved as one body. The undoped stacks' and crystalline oxides' values were calculated beforehand in the DFT code, with the same PAW files. A threshold shift is the vacuum step of a blank, which is the same stack with a layer of HfO₂, less this stack's.", "check_against_measurements": "This method missed its check: for six elements, differences between mean shifts were 0.32 V off, where 0.25 was allowed and predicting no change gives 0.44. That supports a large change's direction, and not its size. The other quantities are unchecked. No measured shift was compared for Na.", "limits": "There is no silicon channel, gate metal or fixed charge, and the layer was put at the interface by hand. The potentials have no explicit long-range electrostatics. PET-MAD's energies favour large dipoles more than r²SCAN's do, so it probably exaggerates differences between layers. The slab's free faces can set its gap. The melt's height is fixed by an assumed volume for each oxide, which the added thickness mostly repeats.", "note": "This is one small glass. Its step scatters from glass to glass by 0.6 to 1.2 V, depending on the layer, so only the mean of many is a prediction. A state's shares are as the DFT code divides it among the atoms, and another division would give other shares.", "zero_of_the_shifts": "The blank only adds HfO₂ to HfO₂, which should shift nothing, yet its vacuum step lies 0.26 ± 0.05 V from that of the stack with no layer, for an unknown cause. So the zero of these shifts is unsure by about that much, and those from the blank were mostly more negative than the measured ones.", "threshold_shift_of_all_cells_V": {"mean": -1.595, "standard_error": 0.097, "cells": 127, "mean_from_the_stack_with_no_layer": -1.33}, "r2SCAN": {"vacuum_step_hafnia_less_silica_eV": 0.717, "slab_gap_eV": 3.249, "highest_filled_state_shares": {"O": 0.96, "Si": 0.01, "Hf": 0.03, "Na": 0.01}, "lowest_empty_state_shares": {"O": 0.62, "Si": 0.33, "Hf": 0.0, "Na": 0.06}, "threshold_shift_V": -1.451, "largest_force_left_eV_per_angstrom": 0.08, "dopants": {"Na": {"effective_coordination_number": 3.88, "oxygen_bond_angstrom": 2.375, "share_of_its_oxygens_on_Si": 0.65, "share_of_its_oxygens_on_Hf": 0.5}}, "Si_O_Si_bridges": 40, "oxygens_on_one_Si": 15, "O_O_bonds": 0}, "structure_from_the_learned_potentials": {"cell_angstrom": [10.5, 10.5, 28.0], "elements": "O O Si O O O O O O O Si O O O Si Si O O Si Si O O Si Si O O Si O Si Si O Si Si Si Si Si O Si Si O Si O Si O O O O O Si O O O O O O Si O O O O O O O Si O O Si O O O O O O Hf Hf Hf O O O Hf O O O O O Hf O O O Hf Hf Hf O O O Hf O O O O O Hf O O O O O O O Hf O O O O Hf O Hf O O Hf Hf O O O Hf O O O O O Hf O Hf Hf Hf Hf O Hf O O O Hf O Hf O Na O Na Na Na Na O Na Na Na O", "tags": "101000101101001011110110100000111000111111111010111100001000001000010111221122212111221111121222212112122121221211111212211122222221111211122221111111111111", "positions_angstrom": [[8.486, 8.995, 9.88], [10.096, 2.97, 5.97], [1.727, 9.672, 11.092], [10.276, 7.886, 8.093], [8.275, 9.634, 7.449], [0.673, 5.413, 7.211], [8.537, 5.477, 9.999], [6.567, 9.819, 5.304], [0.634, 5.942, 9.526], [1.089, 0.372, 12.045], [7.968, 6.648, 6.318], [4.272, 5.602, 12.631], [10.433, 0.871, 7.514], [6.603, 4.826, 8.311], [5.507, 6.428, 12.075], [10.237, 1.318, 5.959], [7.984, 2.527, 12.855], [1.581, 10.213, 14.617], [4.61, 2.061, 13.532], [0.392, 2.974, 15.261], [8.426, 7.992, 5.463], [10.161, 6.311, 17.039], [7.018, 2.274, 11.65], [3.906, 7.888, 7.869], [1.38, 8.262, 11.676], [9.047, 0.356, 5.335], [1.273, 0.52, 8.345], [5.052, 3.951, 6.489], [8.095, 9.594, 5.837], [8.754, 8.41, 8.401], [6.932, 3.456, 10.486], [4.596, 9.008, 10.729], [3.052, 2.852, 9.408], [2.573, 0.771, 5.805], [4.541, 2.48, 6.94], [5.128, 10.182, 5.97], [3.354, 9.996, 11.096], [1.704, 0.868, 13.488], [7.506, 9.892, 10.92], [5.976, 9.733, 10.349], [6.991, 4.97, 9.882], [4.884, 7.97, 11.926], [4.7, 0.873, 16.132], [3.027, 4.053, 10.314], [1.858, 5.772, 13.781], [2.347, 10.496, 7.241], [5.489, 1.962, 12.151], [4.578, 6.407, 7.72], [9.988, 4.718, 9.798], [10.389, 3.913, 11.061], [5.961, 5.986, 10.557], [7.682, 1.042, 10.675], [7.896, 7.128, 7.888], [5.435, 1.147, 6.652], [3.135, 2.264, 6.144], [9.962, 4.317, 6.932], [7.852, 9.512, 12.395], [4.354, 2.448, 8.546], [2.32, 7.533, 7.63], [6.473, 6.124, 5.961], [8.878, 5.3, 6.208], [1.109, 0.936, 5.124], [4.056, 8.303, 9.382], [0.96, 6.769, 8.105], [9.624, 3.639, 8.379], [4.681, 8.892, 6.855], [5.628, 5.337, 7.112], [1.816, 1.932, 8.998], [3.78, 10.468, 5.046], [6.874, 6.341, 12.942], [0.724, 2.103, 13.912], [1.119, 10.007, 9.569], [5.784, 5.662, 20.944], [7.038, 2.16, 22.525], [0.381, 5.968, 15.142], [9.877, 2.114, 18.462], [8.507, 5.664, 21.13], [5.784, 2.161, 20.943], [5.746, 0.411, 22.9], [0.336, 5.724, 18.818], [5.745, 7.417, 22.899], [4.954, 0.485, 19.314], [3.115, 1.279, 16.12], [1.491, 1.997, 18.026], [0.492, 3.913, 22.892], [9.623, 7.412, 21.418], [4.398, 3.469, 14.237], [9.702, 7.477, 19.262], [9.837, 3.98, 19.241], [1.362, 0.319, 16.6], [6.986, 7.125, 14.842], [7.04, 9.159, 22.525], [9.962, 0.323, 19.298], [3.259, 2.163, 21.139], [5.787, 9.157, 20.942], [9.621, 3.912, 21.417], [0.492, 0.412, 22.892], [7.467, 6.41, 16.602], [8.508, 9.161, 21.131], [4.049, 4.864, 16.667], [2.253, 9.812, 18.002], [4.371, 7.415, 21.43], [4.572, 7.431, 18.88], [8.188, 7.41, 22.948], [2.933, 3.912, 22.952], [2.27, 6.829, 16.014], [5.745, 3.915, 22.9], [1.742, 3.69, 15.839], [8.186, 3.912, 22.944], [1.783, 9.161, 22.525], [4.552, 3.623, 19.15], [0.491, 7.412, 22.892], [5.0, 6.866, 14.949], [10.23, 1.855, 16.311], [3.187, 6.418, 17.671], [5.108, 2.175, 17.046], [3.085, 3.186, 17.424], [0.534, 5.656, 20.936], [1.752, 7.263, 18.898], [1.785, 5.66, 22.524], [7.04, 5.662, 22.525], [7.325, 8.654, 18.396], [7.846, 2.204, 18.329], [3.181, 1.385, 13.174], [9.622, 0.413, 21.419], [3.256, 9.165, 21.139], [2.932, 0.413, 22.954], [3.257, 5.664, 21.138], [0.531, 2.16, 20.937], [8.188, 0.411, 22.947], [4.372, 0.413, 21.431], [2.084, 4.802, 18.334], [8.676, 7.972, 17.114], [0.698, 9.004, 18.902], [5.5, 9.176, 18.601], [4.373, 3.915, 21.428], [10.337, 9.33, 17.067], [5.95, 2.188, 18.879], [5.32, 1.012, 14.626], [0.533, 9.158, 20.937], [8.504, 2.162, 21.131], [1.785, 2.162, 22.524], [2.931, 7.412, 22.953], [3.677, 5.343, 14.588], [7.741, 8.815, 15.544], [9.954, 1.98, 11.926], [9.921, 4.186, 14.895], [2.744, 8.159, 13.685], [1.996, 5.602, 11.54], [8.707, 4.686, 12.984], [6.522, 5.881, 18.732], [5.114, 9.97, 16.785], [9.685, 8.19, 12.521], [7.6, 0.287, 14.267], [7.942, 2.011, 8.671], [9.366, 6.877, 14.359]]}, "structure_after_r2SCAN": {"cell_angstrom": [10.5, 10.5, 28.0], "elements": "O O Si O O O O O O O Si O O O Si Si O O Si Si O O Si Si O O Si O Si Si O Si Si Si Si Si O Si Si O Si O Si O O O O O Si O O O O O O Si O O O O O O O Si O O Si O O O O O O Hf Hf Hf O O O Hf O O O O O Hf O O O Hf Hf Hf O O O Hf O O O O O Hf O O O O O O O Hf O O O O Hf O Hf O O Hf Hf O O O Hf O O O O O Hf O Hf Hf Hf Hf O Hf O O O Hf O Hf O Na O Na Na Na Na O Na Na Na O", "tags": "101000101101001011110110100000111000111111111010111100001000001000010111221122212111221111121222212112122121221211111212211122222221111211122221111111111111", "positions_angstrom": [[8.518, 8.991, 9.878], [10.096, 2.97, 5.97], [1.797, 9.661, 11.074], [10.276, 7.886, 8.093], [8.275, 9.634, 7.449], [0.673, 5.413, 7.211], [8.591, 5.517, 9.944], [6.567, 9.819, 5.304], [0.68, 5.929, 9.521], [1.194, 0.349, 12.054], [7.968, 6.648, 6.318], [4.444, 5.607, 12.602], [10.433, 0.871, 7.514], [6.603, 4.826, 8.311], [5.651, 6.48, 12.063], [10.237, 1.318, 5.959], [8.097, 2.533, 12.83], [1.77, 10.183, 14.6], [4.745, 2.051, 13.497], [0.564, 2.972, 15.249], [8.426, 7.992, 5.463], [10.396, 6.328, 16.982], [7.13, 2.288, 11.626], [3.906, 7.888, 7.869], [1.471, 8.23, 11.619], [9.047, 0.356, 5.335], [1.273, 0.52, 8.345], [5.052, 3.951, 6.489], [8.095, 9.594, 5.837], [8.754, 8.41, 8.401], [7.032, 3.48, 10.47], [4.662, 9.024, 10.704], [3.076, 2.802, 9.465], [2.573, 0.771, 5.805], [4.541, 2.48, 6.94], [5.128, 10.182, 5.97], [3.415, 10.015, 11.027], [1.867, 0.839, 13.478], [7.558, 9.916, 10.909], [6.033, 9.765, 10.314], [7.048, 4.993, 9.867], [4.981, 8.003, 11.905], [4.885, 0.888, 16.099], [3.06, 3.951, 10.44], [2.018, 5.771, 13.729], [2.347, 10.496, 7.241], [5.605, 1.97, 12.105], [4.578, 6.407, 7.72], [10.021, 4.719, 9.794], [10.39, 3.898, 11.052], [6.038, 6.036, 10.523], [7.763, 1.053, 10.643], [7.896, 7.128, 7.888], [5.435, 1.147, 6.652], [3.135, 2.264, 6.144], [9.962, 4.317, 6.932], [7.912, 9.532, 12.379], [4.354, 2.448, 8.546], [2.32, 7.533, 7.63], [6.473, 6.124, 5.961], [8.878, 5.3, 6.208], [1.109, 0.936, 5.124], [4.107, 8.292, 9.375], [0.96, 6.769, 8.105], [9.624, 3.639, 8.379], [4.681, 8.892, 6.855], [5.628, 5.337, 7.112], [1.829, 1.932, 8.984], [3.78, 10.468, 5.046], [7.052, 6.397, 12.865], [0.91, 2.079, 13.915], [1.136, 10.012, 9.572], [6.034, 5.69, 20.901], [7.289, 2.188, 22.483], [0.544, 5.923, 15.084], [10.089, 2.144, 18.453], [8.757, 5.692, 21.088], [6.035, 2.188, 20.901], [5.997, 0.439, 22.858], [0.569, 5.747, 18.776], [5.995, 7.445, 22.857], [5.18, 0.515, 19.27], [3.303, 1.298, 16.064], [1.698, 2.035, 17.986], [0.742, 3.94, 22.849], [9.873, 7.44, 21.376], [4.516, 3.459, 14.187], [9.927, 7.502, 19.206], [10.073, 4.014, 19.201], [1.552, 0.349, 16.582], [7.23, 7.1, 14.821], [7.291, 9.187, 22.483], [10.207, 0.342, 19.252], [3.509, 2.191, 21.097], [6.037, 9.185, 20.899], [9.872, 3.94, 21.375], [0.743, 0.44, 22.85], [7.684, 6.428, 16.608], [8.759, 9.189, 21.089], [4.249, 4.877, 16.61], [2.462, 9.864, 17.972], [4.621, 7.443, 21.387], [4.816, 7.453, 18.787], [8.438, 7.438, 22.906], [3.184, 3.94, 22.909], [2.497, 6.851, 15.925], [5.996, 3.942, 22.858], [1.893, 3.735, 15.814], [8.436, 3.94, 22.901], [2.034, 9.189, 22.483], [4.793, 3.672, 19.1], [0.742, 7.44, 22.85], [5.229, 6.841, 14.904], [10.412, 1.869, 16.306], [3.404, 6.46, 17.597], [5.311, 2.18, 17.01], [3.29, 3.219, 17.4], [0.785, 5.684, 20.893], [1.982, 7.294, 18.824], [2.035, 5.688, 22.481], [7.29, 5.69, 22.482], [7.581, 8.789, 18.35], [8.06, 2.232, 18.292], [3.338, 1.339, 13.116], [9.872, 0.441, 21.377], [3.507, 9.193, 21.097], [3.183, 0.441, 22.912], [3.508, 5.692, 21.095], [0.782, 2.188, 20.895], [8.438, 0.439, 22.904], [4.623, 0.441, 21.388], [2.316, 4.841, 18.288], [8.898, 7.99, 17.114], [0.922, 9.029, 18.866], [5.74, 9.207, 18.572], [4.623, 3.942, 21.386], [10.558, 9.337, 17.023], [6.171, 2.218, 18.838], [5.492, 1.028, 14.582], [0.784, 9.185, 20.895], [8.755, 2.189, 21.089], [2.036, 2.19, 22.481], [3.181, 7.44, 22.91], [3.849, 5.357, 14.55], [7.97, 8.79, 15.497], [10.083, 1.981, 11.986], [10.075, 4.152, 14.833], [2.814, 8.174, 13.813], [2.173, 5.722, 11.503], [8.846, 4.678, 12.957], [6.584, 5.77, 18.592], [5.308, 9.984, 16.744], [9.712, 8.105, 12.421], [7.735, 0.269, 14.279], [7.987, 2.031, 8.671], [9.507, 6.786, 14.274]]}, "run_times": ["melt and quench of 2 cells with the learned potential PET-MAD, 64 runs (156 atoms): 2,113 to 5,849 s each on 4 vCPUs (AMD EPYC, Intel Xeon).", "r²SCAN relaxation, 127 runs (156 atoms): 108 to 734 s each on 16 vCPUs (AMD EPYC, Intel Xeon).", "HSE06 single point, 4 runs (156 atoms): 373 to 751 s each on 16 vCPUs (AMD EPYC, Intel Xeon)."]}